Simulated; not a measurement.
{"material": "amorphous As₃₉Te₃₃Se₂₈", "nominal_atomic_percent": {"As": 39.0, "Se": 28.0, "Te": 33.0}, "how_its_cells_were_made": "A learned potential (a NEP) cooled 6 melts of about 100 atoms (starting temperature 1200 K) at 0.7 K/ps, under 0.3 GPa, and another, PET-MAD, annealed them. VASP, in r²SCAN+rVV10 without spin, then relaxed each glass's atoms and volume at 0 K. The melts were cooled under a load, which was chosen to bring six trial glasses near their measured densities. So fast a quench leaves more disorder than a real glass has, and the composition may really crystallise or unmix.", "cell": "Number 1 of 6. One cell's values scatter about the glass's.", "atoms_in_the_cell": {"As": 38, "Se": 27, "Te": 32}, "structure": {"method": "A learned potential's quench, last relaxed in r²SCAN+rVV10 by our DFT code.", "cubic_cell_side_angstrom": 14.432, "positions_angstrom": {"As": [[3.61, 1.55, 7.48], [13.01, 2.05, 7.21], [8.72, 2.85, 5.47], [1.33, 1.97, 4.61], [5.72, 12.87, 0.56], [5.92, 9.57, 2.47], [4.51, 3.29, 1.66], [10.48, 12.17, 4.28], [11.64, 0.25, 1.77], [9.71, 9.8, 1.69], [9.91, 2.3, 13.75], [12.9, 4.24, 9.7], [6.3, 3.7, 12.16], [5.81, 10.33, 10.22], [9.98, 5.97, 6.26], [7.27, 6.48, 4.15], [0.64, 11.23, 11.43], [13.43, 6.71, 1.06], [6.69, 10.55, 6.47], [11.91, 10.93, 8.63], [8.16, 4.52, 7.26], [3.1, 11.56, 11.81], [2.32, 9.18, 5.51], [3.34, 3.18, 5.62], [13.99, 11.24, 4.71], [5.21, 2.13, 4.25], [8.24, 10.65, 14.29], [0.21, 12.47, 1.09], [5.94, 12.61, 9.16], [14.41, 13.4, 8.88], [9.44, 10.52, 8.97], [4.36, 3.03, 10.74], [1.83, 5.37, 3.27], [10.55, 4.85, 9.21], [14.3, 8.01, 9.66], [5.86, 13.16, 3.09], [7.19, 5.53, 10.7], [5.49, 6.84, 13.99]], "Se": [[6.23, 5.25, 6.05], [6.67, 7.52, 12.02], [0.68, 9.32, 3.7], [1.42, 6.79, 1.37], [12.31, 9.22, 10.33], [14.08, 14.37, 6.71], [11.54, 12.27, 2.09], [8.66, 11.89, 7.17], [8.57, 10.85, 3.54], [10.94, 0.1, 13.85], [14.04, 0.31, 1.73], [5.27, 0.71, 14.37], [8.83, 7.86, 5.39], [4.22, 5.45, 2.65], [4.96, 12.09, 7.02], [10.69, 7.12, 8.26], [4.0, 0.12, 3.72], [6.46, 9.01, 8.33], [5.41, 8.08, 4.29], [2.54, 12.87, 1.17], [5.46, 2.63, 8.64], [13.85, 3.28, 5.31], [1.37, 3.12, 2.5], [3.42, 9.87, 10.14], [4.45, 11.25, 3.49], [8.09, 13.06, 0.19], [11.8, 10.3, 5.07]], "Te": [[4.38, 9.07, 0.35], [13.96, 12.99, 12.98], [0.82, 0.94, 10.5], [13.98, 2.84, 13.06], [6.98, 4.16, 1.26], [0.86, 10.76, 6.98], [0.83, 9.1, 13.01], [9.2, 1.57, 9.3], [2.8, 3.44, 13.87], [10.29, 5.72, 0.63], [2.0, 6.88, 6.75], [3.84, 5.59, 10.24], [6.93, 1.03, 6.02], [13.8, 6.06, 11.42], [9.69, 5.46, 11.56], [12.82, 6.82, 3.61], [8.27, 1.75, 1.49], [3.87, 13.68, 10.33], [8.87, 12.22, 10.92], [13.1, 9.3, 0.33], [11.97, 13.25, 9.85], [10.27, 10.6, 12.66], [11.87, 2.26, 11.19], [2.75, 0.4, 13.84], [1.57, 2.78, 8.64], [3.08, 6.23, 12.8], [12.32, 3.44, 0.8], [10.54, 1.14, 6.45], [13.71, 6.87, 7.34], [8.21, 7.68, 1.37], [10.67, 4.98, 3.25], [7.84, 1.58, 11.79]]}}, "density": {"method": "The volume that VASP's r²SCAN+rVV10 gave after the learned potential's quench.", "known_error": "It was about 4% under the measured density in 32 chalcogenide glasses and films.", "g_per_cm3": 5.01}, "thermal_conductivity": {"method": "Calculated by the harmonic theory of Allen and Feldman, in r²SCAN+rVV10 without spin, by our plane-wave PAW DFT code. That relaxed the cell's atoms again at its volume, to 0.003 eV/Å, and found its force constants by perturbation theory, at 300 eV and Γ. They were interpolated to 4×4×4 wavevectors, with the long-ranged forces of the Born charges. A mode's diffusivity sums its couplings to the others by the heat flux, and we gave that sum's delta function a Gaussian's standard deviation of 0.34 meV, which is four spacings of the lower half of the modes. The modes have Bose–Einstein statistics, and the structure is frozen at every temperature. Anharmonicity, the long free paths of sound waves, any electrons' heat and a film's interfaces are left out.", "known_error": "It usually reads low, and it failed its check on changes. For about 35 chalcogenide glasses and films at room temperature, it gave a median of about 0.75 of the measured value, and 0.6 to 1.15 for eight in ten. Most bulk selenides read about 0.7, as did Ge₂Sb₂Te₅, the best-measured film, while one laboratory's films and two Te-rich glasses mostly read high. It followed the changes among bulk Ge–Ga–Se glasses, but among like tellurides it did worse than assuming none. Other temperatures are unchecked, and many such glasses soften or crystallise below 600 K.", "at_300_k_w_per_m_k": 0.144, "along_x_y_and_z_at_300_k_w_per_m_k": [0.158, 0.138, 0.136], "by_temperature_w_per_m_k": {"100 K": 0.133, "150 K": 0.139, "200 K": 0.142, "250 K": 0.143, "300 K": 0.144, "400 K": 0.144, "500 K": 0.145, "600 K": 0.145}}, "dielectric_response": {"method": "Perturbation theory in r²SCAN+rVV10 by our DFT code, on one shifted k-point, with the ions' part from the harmonic modes at Γ. One soft mode can dominate that part in a cell.", "known_error": "These weren't checked against measurements, and defect levels in a quenched cell's gap can inflate them. In 99 chalcogenide cells the electronic constant was a median 6% above that of a method in VASP, and the static one 9%. In this cell, the program warned that the k-points may be too few for this response.", "electronic_dielectric_constant": 12.1, "static_dielectric_constant": 24.7, "mean_born_charges_e": {"As": 1.4, "Se": -1.38, "Te": -0.5}}, "run_times": ["r²SCAN+rVV10 relaxation, perturbation theory with a field and Allen–Feldman sums in our DFT code (97 atoms): 1,039 s on 16 vCPUs (AMD EPYC)."]}